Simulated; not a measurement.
{"formula": "La12Cr5C15", "space_group": "P-62m", "property": "magnetic moments under pressure", "method": {"name": "r²SCAN, from cells of slightly less and more volume with the shape and atoms relaxed, at 0 K", "program": "dft", "known_error": "In our tests of r²SCAN on three strongly magnetic metals, the net moment's fall with pressure was within 12% of the measured one in two of them, but three times too small in YFe₂, and in 29 crystals whose d ln m/d ln V was 1 or more, another meta-GGA found no magnetic order in half, and typically differed by a factor of two in the rest."}, "notes": ["The remaining notes are on the crystal's structure and ground state.", "r²SCAN can give a metal moments that are too large, or that the real one lacks, and can choose the wrong order."], "values": {"log_moment_slope_with_log_volume": 3.6, "hydrostatic_bulk_modulus_GPa": 100}, "structure": {"cell": {"a": 10.963, "c": 5.478}, "sites": [["La", "3f", 0.207, 0, 0], ["La", "3f", 0.583, 0, 0], ["La", "6k", 0.1865, 0.4609, 0.5], ["Cr", "2c", "1/3", "2/3", 0], ["Cr", "3g", 0.8598, 0, 0.5], ["C", "3g", 0.1975, 0, 0.5], ["C", "3g", 0.5646, 0, 0.5], ["C", "3g", 0.687, 0, 0.5], ["C", "6j", 0.1957, 0.483, 0]], "relaxed_in": "r²SCAN", "starting_structure": "a guess, made by putting other elements into another crystal's structure, and relaxing or resizing it with learned potentials"}, "ground_state": {"method": "r²SCAN", "program": "dft", "energy_above_hull_meV_per_atom": 0, "magnetic_order": "antiferromagnetic"}, "notes_on_the_results": {"notes": ["With 2% less and more volume (steps of 0.02 in ln V), and the shape and atoms relaxed, in the same magnetic order, the pressure changes by +2.09 and −1.92 GPa, which is a bulk modulus of 100 GPa. Each 1% of volume changes a by 0.34% and c by 0.33%.", "The integral of the spin density's size, which is 0.09 μB per atom, changes by −6.86% when squeezed and by +7.52% when stretched, so d ln m/d ln V is 3.60."]}, "run_times": {"this_property": ["r²SCAN relaxation in a fixed cell, 5 runs (64 atoms, 5×5×5 k-mesh, spin-polarised): from 7.1 min (2 steps) to 40 min (5 steps) on 16 vCPUs (Intel Xeon), summing to 95 min."]}}